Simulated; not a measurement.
{"material": "Pt₃Ga on 4H-SiC(0001)", "family": "contacts to silicon carbide", "design": {"semiconductor": "4H-SiC", "face": "(0001)", "contact": "Pt3Ga"}, "name": "Pt₃Ga on 4H-SiC(0001)", "semiconductor": "4H-SiC", "semiconductor_face": "(0001)", "contact": "Pt3Ga", "contact_structure": "relaxed from COD 1523390", "contact_space_group": "P4/mbm", "spin": "none, so any magnetic order is left out", "terminating_element": null, "segregated_element": null, "method": "Periodic cells of alternating semiconductor and contact, each with two interfaces and its own orientation of the contact, which takes the strain. The learned potential PET-MAD chose each cell's endings and arrangement. Our DFT code then relaxed all but the semiconductor's middle in r²SCAN (PAW, 480 eV). A barrier joins r²SCAN's Fermi level to the bulk's HSE06 band edges through the electrostatic potential in that middle, with spin–orbit coupling in the valence edge. It is the named face's, and the interface energy is the mean of that face's and the opposite one's. The interface energy is against the bulk semiconductor and the strained contact, whose strain energy is the learned potential's, at the chemical potentials given, which are in the middle of any range that is left free, and against the pure element for any added atoms. That with no reservoir has each cell at the potentials that favour it least, of those that the two crystals allow. A relaxation has settled once its forces are under 0.12 eV/Å and the next step promises under 0.03 eV, or once they are under 0.35 eV/Å and two steps have gained under 0.03 eV.", "check_against_measurements": {"summary": "This method failed its comparison with measurements on such contacts. Against 8 published barriers of cleanly laid or reacted contacts on bare 6H-SiC, it was 0.39 eV off (root mean square), and 0.18 eV too high on average. Seven more, on oxygen-covered 3C-SiC, were 0.71 eV too low. Over all 15, the difference between two contacts was 0.51 eV off, which is worse than the 0.41 eV of predicting none, and had the right sign in only 12 of 23 pairs that differ by 0.2 eV or more. Most compounds, and interface energies, are unchecked. The calculated gaps are 0.11 to 0.14 eV under the measured ones in Hara's thesis (Kyoto University). So these values are this method's, and aren't known to be a real contact's.", "properties": {}}, "notes": ["with one cell, the barrier is that of the arrangement found, and another search could give a different one", "on this polar face the barrier is rough, as the potential's slope in the semiconductor's middle is followed in a straight line to the face", "every interface is clean and at 0 K; the search lets the outer 3 to 4 Å of each crystal mix, which for a reactive metal can take up most or all of the contact, as that may be only 11 Å thick", "the search is short and can miss the lowest arrangement, and the barriers have no image lowering or band bending", "the k-mesh is shifted to leave out the zone's centre, so states at a band's very edge aren't sampled; a negative barrier means that the Fermi level lies in the band, and its size is rough", "VASP supplied the band edges' small steps from the k-mesh to the true extrema, and the spin–orbit shift", "the search could add or remove outer atoms, so the element that meets the contact needn't be the one that usually ends this face"], "electron_barrier_eV": 1.96, "hole_barrier_eV": 1.18, "hse06_band_gap_eV": 3.14, "interface_energy_J_per_m2": 0.33, "interface_energy_with_no_reservoir_J_per_m2": 0.78, "values_are": "means over the cells", "cells_without_a_result": 0, "barrier_standard_error_eV": 0.27, "barrier_standard_error_is": "from the 0.27 eV by which such a contact's cells usually scatter", "chemical_potentials_against_the_elements_eV": {"Si": -0.36, "C": -0.36, "Pt": -0.32, "Ga": -0.96}, "cells": [{"contact_face": "(101)", "contact_strains_percent": [-3.1, -4.2], "area_angstrom2": 49.2, "formula": "C54Ga12Pt34Si60", "electron_barrier_eV": 1.96, "hole_barrier_eV": 1.18, "interface_energy_J_per_m2": 0.33, "rough_electron_barrier_at_the_opposite_face_eV": 1.12, "k_mesh": [6, 4, 1], "largest_force_eV_per_angstrom": 0.079, "relaxation_settled": true, "thickest_mixed_layer_angstrom": 0.0, "contact_atoms": 46, "contact_atoms_over_3.6_angstrom_from_the_semiconductors": 32, "structure_from_the_learned_potential": {"lattice_angstrom": [[0.0, 5.327, 0.0], [-9.227, 0.0, 0.0], [-1.814, -0.938, 38.578]], "species": ["Ga", "Ga", "Pt", "Ga", "Pt", "Pt", "Pt", "Pt", "Pt", "Pt", "Pt", "Pt", "Pt", "Pt", "Si", "Si", "Si", "Si", "Si", "Si", "C", "C", "C", "C", "C", "C", "Si", "Si", "Si", "Si", "Si", "Si", "C", "C", "C", "C", "C", "C", "Si", "Si", "Si", "Si", "Si", "Si", "C", "C", "C", "C", "C", "C", "Si", "Si", "Si", "Si", "Si", "Si", "C", "C", "C", "C", "C", "C", "Si", "Si", "Si", "Si", "Si", "Si", "C", "C", "C", "C", "C", "C", "Si", "Si", "Si", "Si", "Si", "Si", "C", "C", "C", "C", "C", "C", "Si", "Si", "Si", "Si", "Si", "Si", "C", "C", "C", "C", "C", "C", "Si", "Si", "Si", "Si", "Si", "Si", "C", "C", "C", "C", "C", "C", "Si", "Si", "Si", "Si", "Si", "Si", "C", "C", "C", "C", "C", "C", "Si", "Si", "Si", "Si", "Si", "Si", "Pt", "Pt", "Pt", "Pt", "Pt", "Pt", "Ga", "Ga", "Ga", "Pt", "Pt", "Pt", "Pt", "Pt", "Ga", "Ga", "Pt", "Ga", "Pt", "Pt", "Pt", "Pt", "Ga", "Pt", "Pt", "Ga", "Pt", "Pt", "Pt", "Pt", "Ga", "Pt"], "cartesian_positions_angstrom": [[-1.301, 4.396, -16.398], [-8.19, 2.861, -15.875], [-3.655, 2.835, -16.428], [-5.762, 1.351, -16.106], [-6.02, 4.032, -16.184], [-8.277, 0.204, -16.121], [-1.212, 1.863, -16.183], [-3.468, 0.149, -15.867], [-2.768, 1.964, -13.791], [-1.843, 4.632, -13.702], [-7.395, 4.588, -13.71], [-4.607, 4.09, -13.715], [-6.464, 1.943, -13.697], [-9.222, 1.422, -13.693], [-3.392, 0.202, -12.259], [-5.854, 0.157, -12.247], [-1.266, 2.824, -12.257], [-4.596, 2.327, -12.256], [-9.224, 4.971, -12.227], [-8.015, 2.838, -12.211], [-3.078, 0.004, -10.404], [-6.147, 5.327, -10.393], [-1.539, 2.663, -10.397], [-4.614, 2.655, -10.397], [-9.229, 5.317, -10.381], [-7.697, 2.661, -10.374], [-4.611, 4.431, -9.767], [-3.073, 1.776, -9.762], [-1.547, 4.438, -9.761], [-6.155, 1.775, -9.759], [-0.007, 1.765, -9.754], [-7.684, 4.441, -9.753], [-4.614, 4.433, -7.883], [-3.074, 1.774, -7.88], [-1.544, 4.439, -7.88], [-6.155, 1.774, -7.879], [-9.23, 1.77, -7.875], [-7.686, 4.44, -7.875], [-4.614, 0.885, -7.243], [-9.229, 3.55, -7.242], [-3.077, 3.548, -7.237], [-6.15, 3.549, -7.236], [-1.54, 0.885, -7.234], [-7.69, 0.887, -7.234], [-9.228, 3.551, -5.353], [-1.539, 0.887, -5.348], [-6.151, 3.551, -5.349], [-7.689, 0.887, -5.348], [-3.076, 3.551, -5.35], [-4.614, 0.887, -5.354], [-7.69, 4.438, -4.721], [-9.228, 1.775, -4.721], [-4.614, 4.439, -4.721], [-6.151, 1.775, -4.721], [-1.538, 4.438, -4.721], [-3.077, 1.775, -4.721], [-7.69, 4.44, -2.836], [-9.227, 1.776, -2.836], [-4.614, 4.44, -2.836], [-6.152, 1.776, -2.836], [-1.538, 4.44, -2.836], [-3.076, 1.776, -2.836], [-6.152, 5.327, -2.205], [-7.69, 2.664, -2.205], [-3.076, 5.327, -2.205], [-4.614, 2.664, -2.205], [0.0, 0.0, -2.205], [-1.538, 2.664, -2.205], [-6.152, 5.327, -0.312], [-7.69, 2.664, -0.312], [-3.076, 5.327, -0.312], [-4.614, 2.664, -0.312], [0.0, 0.0, -0.312], [-1.538, 2.664, -0.312], [-7.69, 4.44, 0.312], [-9.227, 1.776, 0.312], [-4.614, 4.44, 0.312], [-6.152, 1.776, 0.312], [-1.538, 4.44, 0.312], [-3.076, 1.776, 0.312], [-7.69, 4.44, 2.199], [-9.227, 1.776, 2.199], [-4.614, 4.44, 2.199], [-6.152, 1.776, 2.199], [-1.538, 4.44, 2.199], [-3.076, 1.776, 2.199], [-9.227, 3.552, 2.83], [-1.538, 0.888, 2.83], [-6.152, 3.552, 2.83], [-7.69, 0.888, 2.83], [-3.076, 3.552, 2.83], [-4.614, 0.888, 2.83], [-9.227, 3.554, 4.726], [-1.538, 0.889, 4.724], [-6.15, 3.554, 4.724], [-7.689, 0.89, 4.724], [-3.075, 3.554, 4.724], [-4.613, 0.889, 4.726], [-7.688, 4.442, 5.35], [-9.228, 1.776, 5.35], [-4.612, 4.44, 5.351], [-6.151, 1.778, 5.349], [-1.539, 4.442, 5.352], [-3.074, 1.778, 5.351], [-9.228, 1.775, 7.237], [-7.686, 4.443, 7.238], [-3.071, 1.779, 7.238], [-1.541, 4.444, 7.241], [-4.612, 4.438, 7.239], [-6.154, 1.777, 7.238], [-7.696, 2.668, 7.866], [-4.611, 2.659, 7.868], [-9.228, 5.324, 7.872], [-6.145, 5.329, 7.871], [-1.531, 2.67, 7.874], [-3.081, 0.008, 7.877], [-7.712, 2.676, 9.758], [-4.608, 2.647, 9.761], [-0.001, 5.308, 9.766], [-1.514, 2.682, 9.769], [-6.132, 5.334, 9.77], [-3.097, 0.02, 9.774], [-6.18, 1.794, 10.391], [-7.667, 4.457, 10.414], [-9.222, 1.741, 10.426], [-1.57, 4.463, 10.43], [-3.041, 1.809, 10.429], [-4.605, 4.405, 10.427], [-6.651, 2.107, 12.675], [-7.137, 4.74, 12.711], [-2.084, 4.809, 12.713], [-0.005, 1.187, 12.737], [-4.628, 3.838, 12.729], [-2.514, 2.128, 12.731], [-0.024, 3.627, 13.159], [-4.601, 0.908, 13.2], [-7.658, 0.989, 14.938], [-0.834, 2.408, 15.233], [-3.021, 0.713, 15.204], [-5.6, 4.919, 15.33], [-0.48, 5.08, 15.481], [-5.462, 2.272, 15.325], [-3.125, 3.523, 15.161], [-7.709, 3.566, 15.656], [-8.457, 1.861, 17.495], [-5.831, 3.525, 17.734], [-1.311, 3.573, 17.711], [-3.607, 2.22, 17.47], [-3.679, 4.877, 17.606], [-5.985, 0.92, 17.742], [-1.44, 0.83, 17.795], [-8.082, 4.572, 17.988], [-6.959, 2.472, 19.807], [-4.397, 0.938, 19.889], [-9.048, 0.888, 20.325], [-2.109, 2.237, 20.017], [-2.193, 4.913, 20.021], [-4.489, 3.508, 19.978], [-9.165, 3.604, 20.119], [-6.577, 5.134, 20.28]]}, "structure_relaxed_in_r2scan": {"lattice_angstrom": [[0.0, 5.327, 0.0], [-9.227, 0.0, 0.0], [-1.825, -0.992, 38.597]], "species": ["Ga", "Ga", "Pt", "Ga", "Pt", "Pt", "Pt", "Pt", "Pt", "Pt", "Pt", "Pt", "Pt", "Pt", "Si", "Si", "Si", "Si", "Si", "Si", "C", "C", "C", "C", "C", "C", "Si", "Si", "Si", "Si", "Si", "Si", "C", "C", "C", "C", "C", "C", "Si", "Si", "Si", "Si", "Si", "Si", "C", "C", "C", "C", "C", "C", "Si", "Si", "Si", "Si", "Si", "Si", "C", "C", "C", "C", "C", "C", "Si", "Si", "Si", "Si", "Si", "Si", "C", "C", "C", "C", "C", "C", "Si", "Si", "Si", "Si", "Si", "Si", "C", "C", "C", "C", "C", "C", "Si", "Si", "Si", "Si", "Si", "Si", "C", "C", "C", "C", "C", "C", "Si", "Si", "Si", "Si", "Si", "Si", "C", "C", "C", "C", "C", "C", "Si", "Si", "Si", "Si", "Si", "Si", "C", "C", "C", "C", "C", "C", "Si", "Si", "Si", "Si", "Si", "Si", "Pt", "Pt", "Pt", "Pt", "Pt", "Pt", "Ga", "Ga", "Ga", "Pt", "Pt", "Pt", "Pt", "Pt", "Ga", "Ga", "Pt", "Ga", "Pt", "Pt", "Pt", "Pt", "Ga", "Pt", "Pt", "Ga", "Pt", "Pt", "Pt", "Pt", "Ga", "Pt"], "cartesian_positions_angstrom": [[-1.294, 4.448, -16.412], [-8.147, 2.912, -15.882], [-3.644, 2.836, -16.507], [-5.729, 1.38, -16.087], [-5.987, 4.106, -16.209], [-8.266, 0.249, -16.138], [-1.187, 1.942, -16.159], [-3.446, 0.157, -15.855], [-2.762, 1.951, -13.799], [-1.864, 4.624, -13.682], [-7.397, 4.576, -13.726], [-4.61, 4.077, -13.73], [-6.488, 1.927, -13.686], [-9.226, 1.404, -13.693], [-3.407, 0.197, -12.247], [-5.857, 0.145, -12.25], [-1.261, 2.818, -12.255], [-4.6, 2.314, -12.271], [-9.229, 4.959, -12.234], [-8.029, 2.843, -12.211], [-3.083, -0.002, -10.392], [-6.147, 5.318, -10.39], [-1.543, 2.657, -10.392], [-4.616, 2.647, -10.401], [-9.23, 5.31, -10.38], [-7.7, 2.658, -10.373], [-4.614, 4.424, -9.765], [-3.078, 1.771, -9.76], [-1.547, 4.432, -9.761], [-6.156, 1.768, -9.766], [-0.009, 1.764, -9.757], [-7.687, 4.434, -9.754], [-4.615, 4.428, -7.877], [-3.077, 1.77, -7.874], [-1.542, 4.434, -7.875], [-6.156, 1.77, -7.878], [-9.23, 1.764, -7.873], [-7.687, 4.435, -7.872], [-4.616, 0.88, -7.246], [-9.228, 3.544, -7.243], [-3.077, 3.545, -7.241], [-6.152, 3.544, -7.239], [-1.541, 0.881, -7.239], [-7.69, 0.882, -7.237], [-9.23, 3.55, -5.351], [-1.54, 0.885, -5.349], [-6.153, 3.548, -5.348], [-7.692, 0.886, -5.347], [-3.077, 3.549, -5.351], [-4.616, 0.883, -5.352], [-7.691, 4.437, -4.722], [-9.229, 1.774, -4.721], [-4.615, 4.436, -4.721], [-6.153, 1.773, -4.721], [-1.54, 4.438, -4.721], [-3.078, 1.773, -4.722], [-7.69, 4.44, -2.836], [-9.227, 1.776, -2.836], [-4.614, 4.44, -2.836], [-6.152, 1.776, -2.836], [-1.538, 4.44, -2.836], [-3.076, 1.776, -2.836], [-6.152, 5.327, -2.205], [-7.69, 2.664, -2.205], [-3.076, 5.327, -2.205], [-4.614, 2.664, -2.205], [0.0, 0.0, -2.205], [-1.538, 2.664, -2.205], [-6.152, 5.327, -0.312], [-7.69, 2.664, -0.312], [-3.076, 5.327, -0.312], [-4.614, 2.664, -0.312], [0.0, 0.0, -0.312], [-1.538, 2.664, -0.312], [-7.69, 4.44, 0.312], [-9.227, 1.776, 0.312], [-4.614, 4.44, 0.312], [-6.152, 1.776, 0.312], [-1.538, 4.44, 0.312], [-3.076, 1.776, 0.312], [-7.69, 4.44, 2.199], [-9.227, 1.776, 2.199], [-4.614, 4.44, 2.199], [-6.152, 1.776, 2.199], [-1.538, 4.44, 2.199], [-3.076, 1.776, 2.199], [-9.227, 3.552, 2.83], [-1.538, 0.888, 2.83], [-6.152, 3.552, 2.83], [-7.69, 0.888, 2.83], [-3.076, 3.552, 2.83], [-4.614, 0.888, 2.83], [-9.229, 3.548, 4.725], [-1.54, 0.885, 4.719], [-6.153, 3.552, 4.72], [-7.689, 0.886, 4.719], [-3.077, 3.55, 4.72], [-4.614, 0.887, 4.724], [-7.69, 4.439, 5.351], [-9.229, 1.77, 5.351], [-4.614, 4.437, 5.351], [-6.154, 1.776, 5.351], [-1.542, 4.438, 5.354], [-3.074, 1.776, 5.352], [-9.232, 1.768, 7.234], [-7.69, 4.44, 7.234], [-3.075, 1.777, 7.236], [-1.548, 4.44, 7.239], [-4.617, 4.437, 7.236], [-6.159, 1.777, 7.236], [-7.704, 2.666, 7.87], [-4.616, 2.657, 7.871], [-9.233, 5.317, 7.874], [-6.15, 5.329, 7.874], [-1.533, 2.665, 7.876], [-3.088, 0.006, 7.877], [-7.718, 2.669, 9.758], [-4.615, 2.641, 9.76], [-0.005, 5.303, 9.766], [-1.521, 2.671, 9.77], [-6.139, 5.332, 9.774], [-3.102, 0.012, 9.773], [-6.184, 1.79, 10.396], [-7.676, 4.447, 10.412], [-9.227, 1.738, 10.43], [-1.572, 4.452, 10.421], [-3.056, 1.796, 10.424], [-4.614, 4.402, 10.428], [-6.629, 2.096, 12.674], [-7.161, 4.72, 12.701], [-2.076, 4.816, 12.691], [0.001, 1.194, 12.752], [-4.634, 3.838, 12.727], [-2.526, 2.141, 12.716], [-0.048, 3.628, 13.119], [-4.586, 0.902, 13.186], [-7.642, 1.02, 14.901], [-0.869, 2.491, 15.217], [-3.0, 0.706, 15.18], [-5.612, 4.938, 15.319], [-0.444, 5.16, 15.594], [-5.438, 2.288, 15.355], [-3.143, 3.545, 15.151], [-7.701, 3.595, 15.592], [-8.405, 1.886, 17.446], [-5.809, 3.497, 17.711], [-1.277, 3.57, 17.743], [-3.529, 2.183, 17.462], [-3.665, 4.838, 17.572], [-5.946, 0.911, 17.752], [-1.388, 0.829, 17.856], [-8.046, 4.585, 17.974], [-6.978, 2.446, 19.81], [-4.404, 0.946, 19.858], [-9.061, 0.88, 20.339], [-2.093, 2.275, 20.066], [-2.237, 4.954, 20.054], [-4.499, 3.513, 19.956], [-9.16, 3.628, 20.106], [-6.597, 5.102, 20.298]]}}], "notes_on_the_results": {"notes": ["the search could add or remove atoms at the chemical potentials given, as if from a reservoir, and the interface energy includes what that gained; had the two crystals been their only source, with pure elements left over, the same cells would give 0.78 J/m², or less if those elements reacted in turn"]}, "run_times": ["structure search with the learned potential PET-MAD (160 atoms): 647 s on 16 vCPUs (AMD EPYC).", "r²SCAN relaxation in our DFT code (160 atoms): 226 s on 16 vCPUs (AMD EPYC).", "r²SCAN single point in our DFT code (160 atoms): 999 s on 16 vCPUs (AMD EPYC)."]}